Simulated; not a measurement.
{"formula": "Ca3IrO6", "space_group": "R-3", "property": "surface energy and band edges", "of": {"face": "(1 0 -1 1)", "terminations": ["CaO, with O at 0.16 Å beneath it as cut", "O, with Ca at 0.19 Å beneath it as cut"]}, "method": {"name": "r²SCAN on a slab", "program": "dft"}, "notes": ["The cut breaks 14.1 Ca–O (2.29 to 2.42 Å) and 2.4 Ir–O (1.93 Å) bonds per nm², for the two new faces together.", "The slab's two sides differ, so its energy and stress are their means, and any pair of numbers is in the order of the terminations.", "The slab is bare and stoichiometric. A learned potential (PET-OMat) chose its cut.", "The values leave out spin–orbit coupling.", "The remaining notes are on the crystal's structure and ground state.", "With spin–orbit coupling a gap in r²SCAN is usually too narrow, so it needn't be nearer the real one than the gap without.", "The magnetic orders were compared without spin–orbit coupling, which is strong on Ir, and can change which is lowest.", "r²SCAN can choose the wrong magnetic order, or give one to a crystal that really has none."], "caution": "Some of these results are doubtful; see the notes after them.", "structure": {"cell": {"a": 9.363, "c": 10.912}, "sites": [["Ca", "18f", 0.042, 0.2697, 0.204], ["Ir", "3a", 0, 0, 0], ["Ir", "3b", 0, 0, 0.5], ["O", "18f", 0.027, 0.1786, 0.8956], ["O", "18f", 0.027, 0.1861, 0.4034]], "relaxed_in": "r²SCAN", "starting_structure": "a calculated one from the Open Quantum Materials Database", "slab": {"atoms": 60, "thickness_A": 19.5, "surface_cell": {"a": 6.52, "b": 6.52, "gamma": 91.9}}}, "values": {"mean_surface_energy_J_per_m2": null, "ionisation_energy_eV": null, "electron_affinity_eV": null}, "ground_state": {"method": "r²SCAN", "program": "dft", "energy_above_hull_meV_per_atom": 0, "magnetic_order": "ferrimagnetic"}, "notes_on_the_results": {"notes": ["As cut, the slab has an electric field inside, from a polar cut or from charge that passes between its sides, and it wasn't relaxed. Another termination of this face needn't have one. Such a field tilts a slab's levels, and makes its energy depend on its thickness. So its figures are unreliable, and none is given as a value.", "The remaining notes are on the crystal's structure and ground state.", "Its opposed Ir moments are equal, as in an antiferromagnet, and it counts as ferrimagnetic only because no symmetry relates their sites.", "Without a U, the gap in r²SCAN of a compound with moments on an open d shell can be several times too narrow."], "on_the_method": {"known_error": "None applies, since it gives no value."}}, "run_times": {"this_property": ["The learned potential PET-OMat, first guess at the structure, which DFT may not use (20 atoms): 8 s on 4 vCPUs (Intel Xeon).", "The learned potential PET-OMat, screening and relaxations of candidate slabs, 4 runs: from 58 s (at most 96 atoms, 1 face) to 7.2 min (at most 96 atoms, 12 faces) on 16 vCPUs, summing to 15 min.", "r²SCAN relaxation in a fixed cell, 6 runs (spin-polarised, cell with vacuum): from 56 s (60 atoms, 6 k-points, 5 steps) to 4.8 min (120 atoms, 9 k-points, 7 steps) on 16 vCPUs (AMD EPYC), summing to 16 min.", "r²SCAN single point, 20 runs (spin-polarised): from 14 s (20 atoms, 72 k-points) to 11 min (60 atoms, 81 k-points, cell with vacuum) on 16 vCPUs (AMD EPYC), summing to 55 min.", "r²SCAN single point (20 atoms, 4×4×4 k-mesh, spin-polarised): 14 s on 4 vCPUs (AMD EPYC).", "r²SCAN single point (100 atoms, 54 k-points, spin-polarised, cell with vacuum): 13 min on 32 vCPUs (AMD EPYC).", "r²SCAN single point with band energies, 3 runs (spin-polarised, cell with vacuum): from 3.9 min (100 atoms, 15 k-points, bands at 17 k-points) to 7.3 min (100 atoms, 20 k-points, bands at 17 k-points) on 16 vCPUs (AMD EPYC), summing to 16 min.", "r²SCAN single point with band energies (20 atoms, 32 k-points, bands at 1 k-point, spin-polarised): 13 s on 4 vCPUs (AMD EPYC).", "HSE06 single point (20 atoms, 32 k-points, spin-polarised): 30 s on 16 vCPUs (AMD EPYC).", "HSE06 single point, unfinished, 2 runs (60 atoms, 6 k-points, spin-polarised, cell with vacuum): 6.7 h each on 16 vCPUs (AMD EPYC).", "HSE06 single point (80 atoms, 4 k-points, spin-polarised, cell with vacuum): 78 min on 32 vCPUs (AMD EPYC).", "Together these used 289 vCPU-hours.", "These runs were for 5 cuts of its faces together."]}}